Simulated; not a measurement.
{"formula": "Ti2Mn2Rh2GeSi", "space_group": "P-4m2", "property": "elastic stiffness", "method": {"name": "r²SCAN, from the stresses under strains of about 1% with the atoms relaxed, at 0 K", "program": "dft", "known_error": "In our tests of r²SCAN on semiconductors and insulators without moments, the bulk modulus was typically 6% from the measured one (167 crystals), and the shear modulus 4%, mostly too high (57)."}, "notes": ["The constants are the independent ones, in Voigt's notation, with x along a and y in the plane of a and b.", "The first three moduli are a polycrystal's, as Hill's means of Reuss's and Voigt's bounds, and they give the sound speeds and the Debye temperature. The hydrostatic bulk modulus is a single crystal's, in the limit of zero pressure. The minimum conductivity is Cahill's estimate of what vibrations alone would carry in the same solid fully disordered, at high temperature, and isn't the crystal's.", "An elastically stable crystal can still have unstable vibrations.", "The remaining notes are on the crystal's structure and ground state.", "In an intermetallic compound, boride, carbide or silicide of a transition metal, the gap in r²SCAN can be too wide as well as too narrow."], "values": {"bulk_modulus_GPa": 231, "shear_modulus_GPa": 125, "young_modulus_GPa": 317, "poisson_ratio": 0.27, "elastically_stable": true, "elastic_constants_GPa": {"C11": 396, "C12": 152, "C13": 145, "C33": 402, "C44": 122, "C66": 130}, "density_g_per_cm3": 8.29, "hydrostatic_bulk_modulus_GPa": 231, "bulk_modulus_bounds_GPa": [231, 231], "shear_modulus_bounds_GPa": [125, 125], "universal_anisotropy_index": 0.0, "bulk_over_shear_modulus": 1.85, "young_moduli_along_x_y_z_GPa": [314, 314, 325], "linear_compressibilities_along_x_y_z_per_TPa": [1.44, 1.44, 1.45], "longitudinal_sound_speed_km_per_s": 6.92, "transverse_sound_speed_km_per_s": 3.88, "mean_sound_speed_km_per_s": 4.32, "debye_temperature_K": 549, "minimum_lattice_thermal_conductivity_W_per_m_K": 1.5}, "structure": {"cell": {"a": 4.169, "c": 5.904}, "sites": [["Ti", "1a", 0, 0, 0], ["Ti", "1c", 0.5, 0.5, 0.5], ["Mn", "2g", 0, 0.5, 0.2532], ["Rh", "2g", 0, 0.5, 0.7449], ["Ge", "1b", 0.5, 0.5, 0], ["Si", "1d", 0, 0, 0.5]], "relaxed_in": "r²SCAN", "starting_structure": "a calculated one from the Open Quantum Materials Database"}, "ground_state": {"method": "r²SCAN", "program": "dft", "energy_above_hull_meV_per_atom": 115, "magnetic_order": "none"}, "run_times": {"this_property": ["r²SCAN relaxation in a fixed cell for the elastic constants, 4 runs (8 atoms, 490 k-points): from 15 s (3 steps) to 25 s (4 steps) on 16 vCPUs (AMD EPYC), summing to 71 s."]}}